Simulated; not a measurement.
{"formula": "MnAs2O6", "space_group": "P-31m", "property": "electronic permittivity and Born charges", "method": {"name": "HSE06 perturbation theory, with the ions held, on the structure from r²SCAN+U (U = 1.7 eV on Mn), in its magnetic order and averaged over that order's domains", "program": "dft", "known_error": "In our tests of HSE06 on 15 magnetic insulators, beside four in which it gave no value or didn't finish, the electronic permittivity was typically 6% from the measured one, and no crystal's mean error was much over 10%, except in two compounds of Eu, whose values were 20 and 51% too high."}, "notes": ["The indices and the reflectance, at normal incidence, hold well below the gap and above the vibrations, and the polarisability is by Clausius and Mossotti's relation. A single permittivity is a mean over directions, and the single index and the reflectance follow from the mean electronic permittivity. The principal indices are listed lowest first, and the birefringence is their spread.", "Tensors have x along a and y in the plane of a and b, and a Born tensor is that of the atom at its site's listed position, with a row for each direction of the field.", "The structure's stability wasn't tested in HSE06.", "The remaining notes are on the crystal's structure and ground state.", "In our tests on oxides of divalent Mn or Ni, the gap in r²SCAN with a U was mostly too narrow, by up to 1.8 eV.", "r²SCAN+U can choose the wrong magnetic order, or give one to a crystal that really has none."], "caution": "Some of these results are doubtful; see the notes after them.", "values": {"electronic_permittivity": 3.63, "refractive_index": 1.9, "principal_refractive_indices": [1.803, 1.953, 1.953], "birefringence": 0.15, "reflectance_below_the_gap": 0.097, "electronic_polarisability_Å3_per_formula_unit": 10.5, "electronic_permittivity_tensor": [[3.81, 0, 0], [0, 3.81, 0], [0, 0, 3.25]], "born_charges_e": [{"site": "Mn", "mean": 2.68, "tensor": [[2.49, 0, 0], [0, 2.49, 0], [0, 0, 3.07]]}, {"site": "As", "mean": 4.37, "tensor": [[4.99, 0, 0], [0, 4.99, 0], [0, 0, 3.11]]}, {"site": "O", "mean": -1.9, "tensor": [[-1.74, 0, -0.43], [0, -2.42, 0], [-0.48, 0, -1.55]]}]}, "structure": {"cell": {"a": 4.811, "c": 4.711}, "sites": [["Mn", "1a", 0, 0, 0], ["As", "2d", "1/3", "2/3", 0.5], ["O", "6k", 0.369, 0, 0.284]], "relaxed_in": "r²SCAN+U (U = 1.7 eV on Mn)", "starting_structure": "a calculated one from the Materials Project"}, "ground_state": {"method": "r²SCAN+U", "program": "dft", "energy_above_hull_meV_per_atom": 0, "magnetic_order": "antiferromagnetic"}, "notes_on_the_results": {"notes": ["The field's k-mesh was a little too coarse. So HSE06's response is corrected by half of the change that PBEsol+U shows from that mesh to a converged one, since HSE06's electronic permittivity changed by about that share in our tests. Uncorrected, the mean electronic permittivity is 3.61."]}, "run_times": {"this_property": ["HSE06 single point (36 atoms, 15 k-points, spin-polarised): 50 s on 16 vCPUs (AMD EPYC).", "HSE06 DFPT permittivity and Born charges with their ground state (36 atoms, 15 k-points, spin-polarised): 39 min on 32 vCPUs (AMD EPYC).", "PBEsol+U single point, 2 runs (36 atoms, spin-polarised): 13 s (36 k-points) and 27 s (128 k-points) on 16 vCPUs (AMD EPYC).", "PBEsol+U single point with band energies, 3 runs (36 atoms, 128 k-points, spin-polarised): from 28 s (bands at 15 k-points) to 51 s (bands at 73 k-points) on 16 vCPUs (AMD EPYC), summing to 1.8 min.", "PBEsol+U DFPT permittivity and Born charges with their ground state (36 atoms, 15 k-points, spin-polarised): 3.5 min on 16 vCPUs (AMD EPYC).", "PBEsol+U DFPT permittivity and Born charges with their ground state (36 atoms, 45 k-points, 96-point k-mesh for the field's response in a reduced basis, spin-polarised): 7.2 min on 32 vCPUs (AMD EPYC).", "Together these used 27 vCPU-hours."]}}